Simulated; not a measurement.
{"formula": "Mg5SeS4", "space_group": "I4/mmm", "property": "point defect", "of": {"defect": "S on Se's site"}, "method": {"name": "r²SCAN supercell at one k-point, searched from several starting structures in PBEsol, corrected for its size, and set against HSE06's band edges", "program": "VASP 6.6.1, with our DFT code for the band edges and the permittivity, and pydefect 0.10.1 for the correction", "known_error": "This sort of defect wasn't checked systematically, but donors' levels deeper than 0.1 eV were 0.4 eV from measured ones on average, and anion vacancies' 0.6 eV, and localised holes were up to 0.8 eV too deep; formation energies were 0.5 eV off for Schottky and Frenkel pairs, nearly all in halides, and a like calculation of neutral oxygen vacancies was 0.8 eV off."}, "notes": ["Charges from +2 to −2 were calculated, in a supercell of 90 atoms whose images lie 11.2 Å apart. There, at one mean-value k-point, away from Γ, VASP relaxed 16 defect structures with PBEsol, and then, with r²SCAN, the best at each charge that the defect held. A relaxation stops, often at its first step in the second functional, once it is predicted to gain under 4 meV more in the first or 8 meV in the second, and that gain is counted. One that runs out of steps may have up to 50 meV left. The size correction (after Kumagai and Oba) uses a static permittivity of 15.5 to 15.9 by axis.", "Aligned by the mean electrostatic potential, HSE06's valence-band top lies 0.40 eV below r²SCAN's, and its conduction-band bottom 0.07 eV below r²SCAN's, whose gap is 3.19 eV with the supercell's settings. Unless it is said below, a deep level stays put while those edges move, so its depth changes by that edge's shift.", "The remaining notes are on the crystal's structure and ground state.", "The gap in r²SCAN is typically 20 to 30% too narrow, by our tests."], "caution": "Some of these results are doubtful; see the notes after them.", "values": {"host_band_gap_eV": 3.51, "stable_charges": [1, 0], "transition_levels": [{"charges": "+1/0", "above_valence_band_eV": 0.09, "below_conduction_band_eV": 3.43}], "formation_energy_with_fermi_level_at_valence_band_top_eV": {"+2": 0.16, "+1": -0.21, "0": -0.12}, "formation_energy_with_fermi_level_in_mid_gap_eV": -0.12, "growth_for_these_energies": {"favours_the_defect": "most", "chemical_potentials_from_elements_at_0_K_eV": {"S": -0.41, "Se": 0.0}, "in_equilibrium_with": ["the phases into which the crystal would decompose, in its place", "solid MgS from the Materials Project", "solid MgSe from the Materials Project"]}, "unpaired_electrons": {"+1": 1, "0": 0}}, "structure": {"cell": {"a": 3.722, "c": 26.274}, "sites": [["Mg", "2a", 0, 0, 0], ["Mg", "4e", 0, 0, 0.2003], ["Mg", "4e", 0, 0, 0.3964], ["Se", "2b", 0, 0, 0.5], ["S", "4e", 0, 0, 0.1018], ["S", "4e", 0, 0, 0.2989]], "relaxed_in": "r²SCAN", "starting_structure": "a calculated one from the Alexandria database"}, "ground_state": {"method": "r²SCAN", "program": "our DFT code", "energy_above_hull_meV_per_atom": 13, "magnetic_order": "none"}, "notes_on_the_results": {"notes": ["Its formation energy is below zero at every Fermi level, so either the crystal takes up this defect in bulk, or a competing phase that would limit it isn't listed.", "At the level (+1/0) the hole is localised on and around one Se (one with 6 Mg neighbours), though it is at the point of spreading. Its energy is taken from the orbital that it empties, in the distorted cell with that orbital filled, since r²SCAN would spread it out, and moves with the valence-band top from r²SCAN to HSE06. In our tests holes that spread this far over their neighbours came out 0.2 to 0.3 eV too deep in a cell of the usual size.", "At a charge of 0, it has 6 Mg at 2.57 to 2.67 Å, where Se had 6 Mg at 2.63 to 2.72 Å. At a charge of +1 the defect has the localised hole. 29% of its orbital is on one Se, with 23% in all on two more Se and 9% on one S nearby. The first Se's 6 bonds to Mg, of 2.63 to 2.71 Å, lengthen by between 0.02 and 0.11 Å.", "At a charge of +2 it or the atoms near it can rearrange, but the best such structure that was found misses being stable by 0.36 eV where it comes nearest: it has 6 Mg at 2.55 to 2.77 Å, where Se had 6 Mg at 2.63 to 2.72 Å, and 2 S atoms have moved 0.8 Å off their sites, and two S have formed a bond of 2.17 Å.", "These energies put the crystal 13 meV per atom above its competing phases of other formulas, which is within the functional's error, so it is taken as level with them, which narrows the chemical potentials' range or fixes them.", "These further numbers aren't settled. The distortion that traps the hole costs 0.41 eV, so that its light would peak at 3.02 eV.", "With the Fermi level less than 0.21 eV above the valence-band top its energy is below zero, so it would form until it had pushed the Fermi level back.", "At a charge of +1 the hole is no deeper than so loose a carrier can come out too deep, so it may not be localised at all. The level (+1/0) lies so near the valence-band top that the charge +1 may not be stable. An electron that might trap itself beside it wasn't sought. Only the nearest neighbours are listed, so longer bonds may be left out. HSE06 often makes so wide a gap too narrow, by a few tenths of an eV or, in the widest, by over 2 eV, so levels may lie further from one edge or both than is given, and one just inside the true gap may be missed. The edges' error also passes into the formation energies of charged states, and of those with a shallow or localised carrier."]}, "run_times": {"this_property": ["Our DFT code, r²SCAN single point (10 atoms, 49 k-points): 6 s on 4 vCPUs (AMD EPYC).", "Our DFT code, HSE06 single point with band energies (10 atoms, 25 k-points, bands at 4 k-points): 22 s on 16 vCPUs (AMD EPYC).", "Our DFT code, r²SCAN single point with band energies (10 atoms, 144 k-points, bands at 4 k-points): 6 s on 4 vCPUs (AMD EPYC).", "Our DFT code, r²SCAN DFPT Γ-point phonons, permittivity and Born charges with their ground state (10 atoms, 49 k-points, further k-points of its own for the field's response): 23 s on 16 vCPUs (Intel Xeon).", "pydefect, finite-size charge corrections, 20 runs: 2 to 7 s each on 4 vCPUs (AMD EPYC), summing to 65 s.", "Its runs, timed or not, include those on the perfect crystal, and any on an element, but not those behind its hull of competing phases."]}}